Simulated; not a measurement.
{"formula": "Ba2Au6AlSi", "space_group": "Immm", "property": "Mössbauer parameters", "of": {"nucleus": "197Au"}, "method": {"name": "r²SCAN", "program": "dft", "known_error": "Those of linear gold(I) were 11 to 38% too small, and those of square-planar gold(III) up to 1.9 mm/s off, most of all where the measured one is near zero."}, "notes": ["Spin–orbit coupling is left out, which can move the gradients at and beside Au. In our tests it moved some heavy elements' by next to nothing, and Bi's in Bi₂Se₃ by over half.", "The line was fitted to shifts from −1.47 to +2.45 mm/s, so one outside that range may be further off."], "values": {"sites": {"Au1": {"isomer_shift_mm_per_s": null, "quadrupole_splitting_mm_per_s": -3.09, "Vzz_1e21_V_per_m2": -29.1, "asymmetry": 0.03, "Vzz_axis": "along c (along its bonds to Al and Si)"}, "Au2": {"isomer_shift_mm_per_s": null, "quadrupole_splitting_mm_per_s": -3.3, "Vzz_1e21_V_per_m2": -28.6, "asymmetry": 0.75, "Vzz_axis": "towards a neighbouring Si"}}}, "structure": {"cell": {"a": 6.859, "b": 7.03, "c": 10.167}, "sites": [["Ba", "4i", 0, 0, 0.2115], ["Au", "4j", 0.5, 0, 0.2544], ["Au", "8n", 0.2945, 0.2983, 0], ["Al", "2b", 0, 0.5, 0.5], ["Si", "2d", 0.5, 0, 0.5]], "relaxed_in": "r²SCAN", "starting_structure": "a calculated one from the Alexandria database"}, "ground_state": {"method": "r²SCAN", "program": "dft", "energy_above_hull_meV_per_atom": 72, "magnetic_order": "none"}, "notes_on_the_results": {"notes": ["The parameters are for atoms at rest. Velocities are for the γ ray of 77.3 keV. The splitting has the sign of eQVzz, for the ground level's tabulated quadrupole moment Q of +547 mb (Stone, IAEA, INDC(NDS)-0833, 2021). A site's number counts its element's sites in the structure's order.", "At Au1 the isomer shift comes out as +6.32 mm/s.", "At Au2 the isomer shift comes out as +5.00 mm/s.", "By Löwdin's projections in the DFT code, Au1's d orbitals hold 9.71 electrons, and dxy + dx²−y² − (dxz + dyz)/2 − dz² is +0.10, with z along the axis of Vzz; Au2's d orbitals hold 9.68 electrons, and dxy + dx²−y² − (dxz + dyz)/2 − dz² is +0.11, with z along the axis of Vzz. These counts move charge from anions to cations, so they compare only between sites with like neighbours, and to about 0.03 electron. A positive imbalance makes Vzz more positive, but uneven p orbitals, which aren't counted, often outweigh it.", "The isomer shift is against a source in Pt, from the density at the nucleus by a straight line that is fitted to the measured shifts of 12 sites. It misses those by nearly a fifth of their range, so the shift isn't given as a value."]}, "run_times": {"this_property": ["r²SCAN single point with electric field gradients (10 atoms, 1,536 k-points): 3.1 min on 4 vCPUs (Intel Xeon).", "r²SCAN single point with electric field gradients on a coarser k-mesh as a check (10 atoms, 784 k-points): 2.6 min on 4 vCPUs (Intel Xeon).", "r²SCAN single point (10 atoms, 384 k-points): 38 s on 4 vCPUs (AMD EPYC).", "Together these used 25 vCPU-minutes."]}}